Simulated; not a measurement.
{"material": "amorphous SiO₂/largely crystalline HfO₂ with an oxide layer of 75% Dy and 25% Ta", "family": "dipole layers between amorphous silica and largely crystalline hafnia", "design": {"dopant": "Dy", "codopant": "Ta", "share": 25}, "added_cations_1e14_per_cm2": {"Dy": 5.44, "Ta": 1.81}, "method": "Learned potentials made this structure. NEP89 quenched the two films, and PET-MAD relaxed them, and then, with every mass set to 25 u, melted the middle of the stack at 5000 K, held it at 3200 K for 4.5 ps, cooled it to 1400 K in 9 ps and then to 100 K, and relaxed it. r²SCAN in our DFT code at 500 eV (PAW, Γ point, dipole correction) then relaxed it for up to 12 steps, towards 0.12 eV/Å. Atoms tagged 0 stayed where the potentials put them, and those tagged 2 moved as one body. The undoped stacks' and crystalline oxides' values were calculated beforehand in our DFT code, with the same PAW files. A threshold shift is the vacuum step of a blank, which is the same stack with a layer of HfO₂, less this stack's. The learned potential is poor for open 4f shells, so it melted Y in place of Dy, and only the DFT relaxation tells the two apart. There Dy is trivalent, with its 4f electrons held in the core, so their levels are left out of the gap.", "check_against_measurements": "This method missed its check: for six elements, differences between mean shifts were 0.32 V off, where 0.25 was allowed and predicting no change gives 0.44. That supports a large change's direction, and not its size. The other quantities are unchecked. Measured with Dy alone, in other stacks: about −0.25 V from a 1 nm cap, of which an unknown share reached the interface (Van Elshocht et al., Journal of Vacuum Science and Technology B 27, 209, 2009).", "limits": "There is no silicon channel, gate metal or fixed charge, and the layer was put at the interface by hand. The potentials have no explicit long-range electrostatics. PET-MAD's energies favour large dipoles more than r²SCAN's do, so it probably exaggerates differences between layers. The slab's free faces can set its gap. The melt's height is fixed by an assumed volume for each oxide, which the added thickness mostly repeats.", "note": "This is one small glass. Its step scatters from glass to glass by 0.6 to 1.2 V, depending on the layer, so only the mean of many is a prediction. A state's shares are as our DFT code divides it among the atoms, and another division would give other shares.", "caution": "Some of these results are doubtful; see the notes after them.", "zero_of_the_shifts": "The blank only adds HfO₂ to HfO₂, which should shift nothing, yet its vacuum step lies 0.26 ± 0.05 V from that of the stack with no layer, for an unknown cause. So the zero of these shifts is unsure by about that much, and those from the blank were mostly more negative than the measured ones.", "threshold_shift_of_all_cells_V": {"mean": -0.302, "standard_error": 0.072, "cells": 127, "mean_from_the_stack_with_no_layer": -0.039}, "r2SCAN": {"vacuum_step_hafnia_less_silica_eV": -0.382, "slab_gap_eV": 3.851, "highest_filled_state_shares": {"O": 0.95, "Si": 0.0, "Hf": 0.05, "Dy": 0.0, "Ta": 0.0}, "lowest_empty_state_shares": {"O": 0.36, "Si": 0.01, "Hf": 0.07, "Dy": 0.01, "Ta": 0.54}, "threshold_shift_V": -1.035, "largest_force_left_eV_per_angstrom": 0.088, "dopants": {"Dy": {"effective_coordination_number": 4.82, "oxygen_bond_angstrom": 2.237, "share_of_its_oxygens_on_Si": 0.25, "share_of_its_oxygens_on_Hf": 0.71}, "Ta": {"effective_coordination_number": 4.76, "oxygen_bond_angstrom": 1.916, "share_of_its_oxygens_on_Si": 0.2, "share_of_its_oxygens_on_Hf": 0.7}}, "Si_O_Si_bridges": 44, "oxygens_on_one_Si": 8, "O_O_bonds": 0}, "structure_from_the_learned_potentials": {"cell_angstrom": [10.5, 10.5, 30.0], "elements": "O O O O O O Si O O O O O Si Si O O Si O O Si O O Si Si O O O Si O Si Si O O O O O Si O O O Si O O Si Si Si O Si Si Si Si Si O O Si Si O O O O O Si O O Si O O O O O O O Hf O Hf Hf O Hf Hf Hf O Hf O O O O O O O Hf Hf O Hf Hf O O O O Hf O O O Hf O O O O Hf O O O O O Hf O O O Hf Hf Hf O Hf O O O Hf Hf O O O O O O O O O O Hf Hf O O O Hf O O Dy Ta O O O Dy Dy O O O O Dy O O O O O O Dy Ta Dy", "tags": "1101110100001111010000111111010101100110101000101111100111111001100000012111212122221221212121112122112121121112211121111222212211221222212111221111111111111111111111", "positions_angstrom": [[9.511, 5.236, 13.505], [3.385, 9.927, 13.639], [5.738, 10.232, 6.57], [4.421, 3.48, 15.818], [4.244, 4.23, 13.347], [4.883, 2.217, 10.188], [6.43, 6.566, 7.798], [1.214, 5.827, 11.896], [1.25, 0.537, 7.683], [0.655, 1.933, 5.562], [3.642, 8.702, 7.008], [6.142, 5.999, 9.32], [6.471, 1.082, 13.38], [5.105, 6.818, 10.295], [10.041, 1.386, 9.385], [6.197, 0.109, 10.336], [0.728, 7.141, 8.199], [2.266, 1.922, 9.693], [9.621, 7.134, 5.652], [8.644, 1.46, 8.537], [10.139, 5.967, 7.956], [3.02, 0.403, 5.89], [5.111, 5.568, 12.969], [1.204, 1.901, 13.468], [8.028, 9.083, 11.259], [9.0, 0.677, 16.745], [10.136, 7.785, 11.919], [4.056, 2.969, 14.334], [0.461, 9.756, 5.457], [6.463, 9.436, 11.379], [0.999, 1.764, 8.72], [4.588, 5.847, 11.458], [2.16, 6.698, 7.547], [1.018, 7.347, 9.759], [5.147, 1.781, 14.039], [4.944, 6.432, 7.084], [1.363, 0.512, 6.066], [7.562, 2.284, 9.499], [10.055, 8.456, 15.953], [7.773, 0.113, 8.311], [3.691, 1.128, 9.832], [8.379, 9.39, 6.14], [6.872, 1.934, 12.057], [7.14, 9.61, 7.198], [4.124, 10.233, 6.947], [3.674, 7.267, 7.719], [7.359, 0.968, 14.729], [10.28, 2.947, 6.547], [1.067, 7.37, 11.353], [8.888, 8.536, 12.498], [2.592, 10.025, 12.272], [0.636, 4.908, 13.107], [0.659, 3.302, 12.794], [0.056, 8.493, 7.604], [9.87, 8.713, 6.151], [6.411, 1.716, 10.483], [1.414, 0.685, 12.414], [2.085, 8.514, 11.861], [6.731, 5.198, 12.851], [9.167, 9.736, 13.51], [0.247, 1.36, 14.671], [9.252, 5.818, 6.6], [8.962, 2.128, 7.085], [5.653, 8.103, 11.108], [7.977, 5.847, 13.653], [9.746, 4.379, 5.956], [3.961, 7.389, 9.314], [6.796, 8.162, 7.861], [7.65, 5.815, 7.006], [4.055, 0.388, 8.441], [0.745, 3.134, 7.863], [3.514, 0.049, 11.024], [5.178, 6.702, 23.013], [8.664, 4.204, 20.713], [5.075, 0.379, 19.028], [8.71, 5.697, 19.34], [5.177, 2.818, 24.486], [6.897, 8.463, 20.394], [3.427, 4.114, 24.116], [1.757, 0.51, 19.232], [1.678, 2.818, 24.488], [6.928, 9.365, 24.114], [10.428, 0.335, 22.728], [6.927, 2.864, 22.532], [8.687, 9.439, 20.619], [5.18, 8.07, 24.484], [5.177, 0.01, 24.538], [0.068, 1.896, 18.682], [3.425, 2.863, 22.531], [1.704, 5.725, 19.208], [3.427, 9.364, 24.114], [1.61, 1.736, 20.863], [6.925, 4.114, 24.116], [10.421, 3.136, 20.401], [3.293, 9.686, 18.782], [5.167, 4.237, 20.65], [3.427, 0.336, 22.724], [3.149, 8.045, 16.006], [8.675, 6.7, 23.014], [10.431, 8.115, 22.527], [1.711, 9.542, 20.744], [8.657, 1.76, 20.784], [10.428, 9.362, 24.115], [1.683, 4.221, 20.634], [3.428, 5.587, 22.727], [6.828, 9.808, 18.835], [3.427, 1.753, 18.939], [1.677, 6.7, 23.012], [0.12, 3.435, 16.377], [10.393, 4.627, 18.915], [6.942, 4.656, 18.911], [8.678, 8.069, 24.485], [8.677, 0.011, 24.543], [6.884, 3.093, 20.365], [6.667, 1.946, 18.59], [3.444, 4.538, 18.823], [10.428, 2.862, 22.534], [8.647, 9.666, 15.384], [10.472, 8.452, 20.459], [3.443, 3.125, 20.398], [1.589, 6.107, 17.082], [5.178, 1.451, 23.013], [3.428, 8.113, 22.529], [1.677, 5.26, 24.539], [5.177, 5.26, 24.54], [5.098, 5.707, 19.204], [1.677, 1.45, 23.015], [8.679, 2.819, 24.488], [5.323, 6.012, 16.992], [5.24, 1.686, 20.803], [8.674, 5.26, 24.542], [6.926, 5.586, 22.726], [1.704, 6.959, 20.905], [6.931, 8.115, 22.528], [1.677, 8.068, 24.483], [6.93, 0.338, 22.726], [1.678, 0.01, 24.541], [3.4, 8.375, 20.44], [10.426, 4.114, 24.118], [1.624, 0.507, 17.018], [5.229, 6.96, 20.831], [8.637, 6.979, 20.854], [8.679, 1.452, 23.017], [10.425, 5.586, 22.728], [3.394, 7.032, 18.945], [1.353, 8.47, 17.202], [7.005, 6.797, 16.762], [5.111, 9.502, 20.608], [0.125, 7.18, 18.93], [6.977, 8.493, 15.904], [4.614, 9.246, 15.165], [8.661, 0.444, 19.052], [8.708, 6.216, 17.346], [1.43, 5.327, 14.451], [0.127, 9.755, 18.802], [6.158, 10.027, 12.907], [10.321, 5.478, 16.047], [2.605, 2.324, 14.174], [4.802, 6.68, 14.097], [6.848, 7.188, 18.721], [8.023, 7.433, 13.338], [5.09, 0.325, 16.824], [7.644, 5.683, 15.233], [6.098, 2.067, 16.424], [0.183, 1.618, 16.592], [3.376, 5.889, 15.729]]}, "structure_after_r2SCAN": {"cell_angstrom": [10.5, 10.5, 30.0], "elements": "O O O O O O Si O O O O O Si Si O O Si O O Si O O Si Si O O O Si O Si Si O O O O O Si O O O Si O O Si Si Si O Si Si Si Si Si O O Si Si O O O O O Si O O Si O O O O O O O Hf O Hf Hf O Hf Hf Hf O Hf O O O O O O O Hf Hf O Hf Hf O O O O Hf O O O Hf O O O O Hf O O O O O Hf O O O Hf Hf Hf O Hf O O O Hf Hf O O O O O O O O O O Hf Hf O O O Hf O O Dy Ta O O O Dy Dy O O O O Dy O O O O O O Dy Ta Dy", "tags": "1101110100001111010000111111010101100110101000101111100111111001100000012111212122221221212121112122112121121112211121111222212211221222212111221111111111111111111111", "positions_angstrom": [[9.544, 5.156, 13.434], [3.457, 9.841, 13.613], [5.738, 10.232, 6.57], [4.472, 3.407, 15.752], [4.305, 4.059, 13.226], [4.89, 2.177, 10.211], [6.43, 6.566, 7.798], [1.247, 5.752, 11.844], [1.25, 0.537, 7.683], [0.655, 1.933, 5.562], [3.642, 8.702, 7.008], [6.142, 5.999, 9.32], [6.501, 1.003, 13.38], [5.099, 6.8, 10.298], [10.041, 1.385, 9.378], [6.222, 0.07, 10.332], [0.728, 7.141, 8.199], [2.269, 1.909, 9.691], [9.621, 7.134, 5.652], [8.644, 1.46, 8.537], [10.139, 5.967, 7.956], [3.02, 0.403, 5.89], [5.138, 5.436, 12.926], [1.223, 1.822, 13.459], [8.079, 9.04, 11.222], [9.067, 0.574, 16.718], [10.181, 7.719, 11.929], [4.086, 2.864, 14.286], [0.461, 9.756, 5.457], [6.514, 9.389, 11.362], [0.999, 1.764, 8.72], [4.586, 5.807, 11.44], [2.16, 6.698, 7.547], [1.02, 7.344, 9.752], [5.15, 1.648, 14.025], [4.944, 6.432, 7.084], [1.363, 0.512, 6.066], [7.559, 2.27, 9.502], [10.045, 8.322, 15.957], [7.773, 0.113, 8.311], [3.69, 1.107, 9.843], [8.379, 9.39, 6.14], [6.895, 1.875, 12.065], [7.14, 9.61, 7.198], [4.124, 10.233, 6.947], [3.674, 7.267, 7.719], [7.387, 0.91, 14.729], [10.28, 2.947, 6.547], [1.103, 7.308, 11.346], [8.911, 8.458, 12.47], [2.631, 9.949, 12.269], [0.675, 4.833, 13.062], [0.703, 3.224, 12.763], [0.056, 8.493, 7.604], [9.87, 8.713, 6.151], [6.421, 1.677, 10.496], [1.444, 0.592, 12.423], [2.135, 8.436, 11.857], [6.761, 5.083, 12.784], [9.186, 9.627, 13.517], [0.25, 1.286, 14.646], [9.252, 5.818, 6.6], [8.962, 2.128, 7.085], [5.683, 8.067, 11.098], [8.003, 5.756, 13.581], [9.746, 4.379, 5.956], [3.961, 7.389, 9.314], [6.796, 8.162, 7.861], [7.65, 5.815, 7.006], [4.055, 0.388, 8.441], [0.745, 3.134, 7.863], [3.518, 0.0, 11.004], [5.212, 6.596, 22.98], [8.701, 4.108, 20.699], [5.114, 0.268, 19.013], [8.747, 5.582, 19.322], [5.212, 2.712, 24.454], [6.938, 8.356, 20.366], [3.462, 4.008, 24.084], [1.797, 0.392, 19.208], [1.712, 2.713, 24.456], [6.964, 9.259, 24.081], [10.462, 0.229, 22.695], [6.962, 2.758, 22.499], [8.72, 9.344, 20.585], [5.215, 7.964, 24.451], [5.212, -0.096, 24.506], [0.113, 1.788, 18.652], [3.46, 2.757, 22.499], [1.738, 5.609, 19.183], [3.462, 9.258, 24.081], [1.645, 1.628, 20.83], [6.96, 4.008, 24.083], [10.456, 3.029, 20.375], [3.336, 9.573, 18.755], [5.192, 4.133, 20.624], [3.462, 0.23, 22.692], [3.179, 7.938, 15.98], [8.71, 6.594, 22.981], [10.466, 8.009, 22.495], [1.748, 9.434, 20.711], [8.692, 1.658, 20.742], [10.463, 9.256, 24.082], [1.725, 4.115, 20.608], [3.464, 5.481, 22.694], [6.861, 9.692, 18.803], [3.464, 1.642, 18.91], [1.712, 6.594, 22.979], [0.307, 3.345, 16.373], [10.432, 4.514, 18.899], [6.973, 4.54, 18.907], [8.713, 7.963, 24.452], [8.712, -0.095, 24.51], [6.922, 2.987, 20.34], [6.708, 1.835, 18.554], [3.479, 4.427, 18.784], [10.463, 2.756, 22.501], [8.673, 9.568, 15.389], [10.498, 8.345, 20.427], [3.476, 3.017, 20.367], [1.612, 6.017, 17.051], [5.214, 1.345, 22.981], [3.464, 8.008, 22.497], [1.712, 5.154, 24.506], [5.212, 5.154, 24.508], [5.136, 5.593, 19.178], [1.712, 1.344, 22.983], [8.714, 2.714, 24.456], [5.374, 5.889, 16.965], [5.282, 1.582, 20.767], [8.709, 5.154, 24.51], [6.961, 5.48, 22.694], [1.735, 6.85, 20.863], [6.966, 8.009, 22.496], [1.712, 7.963, 24.45], [6.965, 0.232, 22.693], [1.713, -0.096, 24.509], [3.44, 8.263, 20.406], [10.461, 4.008, 24.085], [1.665, 0.38, 16.976], [5.272, 6.858, 20.789], [8.677, 6.883, 20.822], [8.714, 1.346, 22.984], [10.46, 5.481, 22.696], [3.432, 6.923, 18.902], [1.371, 8.345, 17.193], [7.048, 6.679, 16.725], [5.147, 9.398, 20.584], [0.147, 7.07, 18.886], [7.009, 8.39, 15.879], [4.652, 9.161, 15.186], [8.696, 0.339, 19.015], [8.712, 5.993, 17.304], [1.47, 5.254, 14.406], [0.159, 9.646, 18.778], [6.22, 9.952, 12.896], [10.368, 5.364, 16.015], [2.624, 2.24, 14.171], [4.825, 6.506, 14.087], [6.916, 7.08, 18.678], [8.013, 7.334, 13.236], [5.115, 0.221, 16.796], [7.685, 5.613, 15.16], [6.119, 1.972, 16.403], [0.253, 1.526, 16.582], [3.411, 5.784, 15.735]]}, "notes_on_the_results": {"known_limit": "Where our DFT code holds a lanthanide's 4f shell in the core, it uses pslibrary's PAW files with an added f projector. That projector was set by agreement with VASP, so a repeat in VASP isn't wholly independent. "}, "run_times": ["melt and quench of 2 cells with the learned potential PET-MAD, 64 runs (166 atoms): 2,088 to 6,981 s each on 4 vCPUs (AMD EPYC, Intel Xeon).", "r²SCAN relaxation in our DFT code, 127 runs (166 atoms): 126 to 1,321 s each on 16 vCPUs (AMD EPYC, Intel Xeon).", "HSE06 single point in our DFT code, 4 runs (166 atoms): 553 to 970 s each on 16 vCPUs (AMD EPYC, Intel Xeon)."]}